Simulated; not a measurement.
{"formula": "Rh2VGa", "space_group": "Pmmn", "property": "relaxed structure and formation energy", "method": {"name": "r²SCAN", "program": "dft", "known_error": "On alloys and other crystals with few anions or none in our tests, it missed measured formation enthalpies by 0.05 eV per atom and volumes by 1.5% on average. Its competing phases and elements may have used any of our builds. Put on one zero, their energies agreed within 0.13 meV per atom in nine of ten, but about one magnetic run in fifty ended in another state."}, "notes": ["A learned potential took the relaxation's first steps, and DFT finished it. No distortion of lower symmetry was looked for, except any that an order of spins or orbitals brings, so the crystal may be unstable against one.", "The hull is built from a list of measured and predicted phases of these elements, in the same method. Most of those were relaxed by a learned potential and then loosely by DFT, which in a few left the potential's cell as it was.", "In our tests the cohesive energies of 22 transition metals missed by 0.4 eV per atom on average, and a compound carries its elements' errors in proportion.", "The states at the Fermi level are averaged over about 0.1 eV.", "The formation energy is relative to fcc Rh, bcc V and α-Ga."], "values": {"formation_energy_eV_per_atom": -0.57, "energy_above_hull_meV_per_atom": 52, "cohesive_energy_eV_per_atom": 5.17, "band_gap_eV": 0.0, "states_at_fermi_level_per_eV_per_atom": 0.51, "unenhanced_sommerfeld_coefficient_mJ_per_K2_per_mol_of_atoms": 1.2, "density_g_per_cm3": 10.01, "volume_Å3_per_atom": 13.55, "magnetic_order": "none", "dimensions_of_bonding": 3, "is_polar": false, "nearest_neighbours_Å": {"Rh–V": 2.54, "Rh–Ga": 2.62}, "neighbours": {"Rh": "4 V (1 at 2.54, 2 at 2.66 and 1 at 2.71 Å), 4 Ga (1 at 2.62, 2 at 2.63 and 1 at 2.64 Å) and 4 Rh (1 at 2.74, 1 at 2.77 and 2 at 2.80 Å) [anticuboctahedron]", "V": "8 Rh (2 at 2.54, 4 at 2.66 and 2 at 2.71 Å) and 4 Ga (2 at 2.75 and 2 at 2.76 Å) [anticuboctahedron]", "Ga": "8 Rh (2 at 2.62, 4 at 2.63 and 2 at 2.64 Å) and 4 V (2 at 2.75 and 2 at 2.76 Å) [anticuboctahedron]"}, "shortest_distances_of_other_pairs_Å": {"V–V": 3.85, "Ga–Ga": 3.94}, "lowest_mixture_of_other_formulas": [{"formula": "V5Rh6Ga", "space_group": "Immm", "share_of_atoms": 0.6, "formation_energy_eV_per_atom": -0.504, "structure_is_from": "Alexandria"}, {"formula": "RhGa", "space_group": "Pm-3m", "share_of_atoms": 0.4, "formation_energy_eV_per_atom": -0.727, "structure_is_from": "the Materials Project"}], "energy_above_that_mixture_meV_per_atom": 23}, "structure": {"origin_choice": 2, "cell": {"a": 4.39, "b": 5.516, "c": 4.476}, "sites": [["Rh", "4e", 0.25, 0.0012, 0.1949], ["V", "2a", 0.25, 0.25, 0.6733], ["Ga", "2b", 0.25, 0.75, 0.6973]], "relaxed_in": "r²SCAN", "before_relaxation": {"source": "a calculated one from the Alexandria database", "space_group": "Pmmn", "origin_choice": 2, "cell": {"a": 4.429, "b": 5.558, "c": 4.524}, "sites": [["Rh", "4e", 0.25, 0.0009, 0.1941], ["V", "2a", 0.25, 0.25, 0.6704], ["Ga", "2b", 0.25, 0.75, 0.6952]]}}, "notes_on_the_results": {"notes": ["The crystal lies 52 meV per atom above another structure of this formula, one from OQMD in space group I4/mmm. That structure has a formation energy of −0.622 eV per atom and 13.6 Å³ per atom, and is listed with 4 atoms in its primitive cell. On its own mesh of k-points, that structure's gap is zero in r²SCAN.", "No lower state came from starting with parallel or opposed spins. The first, coarse run had moments, which died in the relaxation."]}, "run_times": {"relaxation_and_ground_state": ["The learned potential PET-OMat, first guess at the structure, which DFT may not use (8 atoms): 8 s on 4 vCPUs (AMD EPYC).", "r²SCAN single point, 9 runs (8 atoms): from 12 s (420 k-points, light settings) to 59 s (420 k-points, spin-polarised, light settings) on 4 vCPUs (Intel Xeon), summing to 3.8 min.", "r²SCAN single point, 4 runs (16 atoms, spin-polarised, light settings): from 23 s (210 k-points) to 45 s (200 k-points) on 16 vCPUs (Intel Xeon), summing to 2.2 min.", "r²SCAN relaxation, 2 runs (8 atoms, 360 k-points, spin-polarised, 7 steps): 9 to 31 s each on 16 vCPUs.", "r²SCAN single point with band energies (8 atoms, 420 k-points, bands at 354 k-points): 11 s on 16 vCPUs (AMD EPYC).", "Together these used 64 vCPU-minutes."]}}